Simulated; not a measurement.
{"formula": "La3Pt2Al9", "space_group": "Immm", "property": "optical response and colour of a metal", "method": {"name": "r²SCAN", "program": "dft", "known_error": "In our tests on 21 metals, its reflectance near 633 nm missed the measured one by 4 percentage points in the median, but by 19 to 28 in copper, TiN and AuAl₂, and in an earlier test by 38 in VN."}, "notes": ["The spectrum is that of independent particles, without local fields or spin–orbit coupling. The free electrons' damping isn't calculated, but taken as 0.1 eV. The transitions between bands are smeared by 0.1 eV, and their lifetimes, which would smooth peaks and dips, are left out.", "A reflectance is a flat surface's at normal incidence, and the colour is that of its mirror reflection in daylight. They and ε are means over polarisations. The film is free-standing and has that mean ε, and the sunlight is AM1.5G. The sphere is far smaller than the wavelength, and a value for a range is a mean over photon energy.", "r²SCAN misplaces the f levels of La, so the transitions from or to them are unreliable.", "The lowest plasmon is taken as the first energy at which ε₁ rises through zero with an ε₂ under 2, or under 5 if that zero is sharp. The strongest peak of energy loss can lie far higher. Over 8 eV ε₁ often grazes zero, so the plasmon can be many eV wide, and another zero could have counted. Its energy hasn't been tested against measurement."], "structure": {"cell": {"a": 4.389, "b": 10.274, "c": 12.673}, "sites": [["La", "2a", 0, 0, 0], ["La", "4i", 0, 0, 0.3142], ["Pt", "4h", 0, 0.2228, 0.5], ["Al", "2d", 0.5, 0, 0.5], ["Al", "8l", 0, 0.2803, 0.1195], ["Al", "8l", 0, 0.3628, 0.3354]], "relaxed_in": "r²SCAN", "starting_structure": "a calculated one from the Alexandria database"}, "values": {"unscreened_plasma_energy_of_free_electrons_eV": 3.24, "least_unscreened_plasma_energy_over_polarisations_eV": 2.41, "polarisation_of_plasmon_and_onset": "along a", "lowest_plasmon_eV": 14.19, "interband_onset_eV": null, "reflectance_percent": {"450 nm": 55, "550 nm": 58, "633 nm": 59, "650 nm": 58}, "permittivity_at_633_nm": {"ε1": 0.82, "ε2": 26}, "interband_ε2": {"0.5 eV": 44, "0.75 eV": 30, "1 eV": 28, "1.25 eV": 29, "1.5 eV": 30, "2 eV": 26, "3 eV": 14, "5 eV": 9.6}, "colour_CIELAB": {"L*": 80, "a*": 1, "b*": 3, "C*": 3}, "sunlight_absorbed_by_an_opaque_piece_percent": 43, "daylight_through_a_10_nm_film_percent": 19, "width_of_hyperbolic_range_eV": 0.0, "absorption_of_a_small_sphere_in_water_um2_per_um3": {"400 to 700 nm": 14, "700 to 1350 nm": 4.3}, "mean_interband_ε2_from_800_to_2500_nm": 30}, "ground_state": {"method": "r²SCAN", "program": "dft", "energy_above_hull_meV_per_atom": 70, "magnetic_order": "none"}, "notes_on_the_results": {"notes": ["The free electrons' plasma energy is 3.24 eV (3.6 along a, 3.6 along b and 2.4 along c). The plasmon is given for light polarised along a, where the crystal conducts best. That polarisation's ε₁ first rises through zero at 0.76 eV, but with an ε₂ of 26 that is too damped to count as a plasmon. The lowest zero that is sharp, or has little loss, is the plasmon at 14.19 eV.", "For light polarised along a, the ε₂ of the transitions between bands is already over 1 at 0.3 eV, the lowest energy that is looked at, so no onset is given. A clear window, in which it stays under 1 just above the plasmon, is looked for only where the plasmon lies under 5 eV.", "At 633 nm, by axis, ε is 2.2 + 28i along a, −5.8 + 20i along b and 6.1 + 31i along c. Depending on the polarisation, it reflects 58% along a, 60% along b and 58% along c, a contrast of 2 points.", "The absorption of a small sphere of it in water has no strong, clear peak between 0.5 and 5 eV, but rises to 55 μm² per μm³ by 5 eV. The sphere's plasmon needs ε₁ near −3.5 and a small ε₂.", "From 1.45 eV to 2.17 eV, ε₁ is negative for one polarisation and positive for another, and that is the widest of several such stretches. But to count as hyperbolic it has to be larger in size than ε₂ in both, and no such range is 0.05 eV wide. Within that stretch it comes nearest at 1.88 eV, where ε is 4.4 + 28i along a, −5.6 + 22i along b and 7.3 + 31i along c."]}, "run_times": {"this_property": ["r²SCAN single point with independent-particle optics (14 atoms, 288 k-points, 144-point k-mesh for the optics, 178 bands, k·p interpolation between the k-points): 40 s on 16 vCPUs (AMD EPYC)."]}}